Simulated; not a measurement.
{"formula": "Tm2Ru3Ge5", "space_group": "Ibam", "property": "Mössbauer parameters", "of": {"nucleus": "99Ru"}, "method": {"name": "r²SCAN", "program": "our DFT code", "known_error": "In our tests its isomer shifts missed 11 measured ones by 0.06 mm/s on average, of a range of 1.9."}, "notes": ["The parameters are for atoms at rest. Velocities are for the γ ray of 89.4 keV. The coupling is eQVzz, for the excited level's tabulated quadrupole moment Q of +231 mb (Stone, IAEA, INDC(NDS)-0833, 2021). A site's number counts its element's sites in the structure's order.", "The isomer shift is against Ru metal, from the density at the nucleus by a straight line that is fitted to the measured shifts of 11 sites. Four of those are complex ions, which we calculated in salts of our own choice. We haven't compared this nucleus's calculated couplings with measured ones. Any hyperfine field from the 4f moments of Tm is left out.", "Where the asymmetry is near 1, the signs and Vzz's axis say little.", "The remaining notes are on the crystal's structure and ground state.", "Tm is calculated as trivalent, with its 4f electrons held in the core, so their moment and levels are left out. Its PAW file is pslibrary's, regenerated with an added f projector that was set by agreement with VASP."], "caution": "The crystal's structure or ground state is in some doubt; see the notes after the results.", "structure": {"cell": {"a": 9.746, "b": 12.41, "c": 5.691}, "sites": [["Tm", "8j", 0.2306, 0.3588, 0], ["Ru", "4a", 0, 0, 0.25], ["Ru", "8j", 0.0913, 0.6482, 0], ["Ge", "4b", 0.5, 0, 0.25], ["Ge", "8g", 0, 0.2063, 0.25], ["Ge", "8j", 0.1764, 0.0872, 0]], "relaxed_in": "r²SCAN", "starting_structure": "a calculated one from the Materials Project"}, "values": {"sites": {"Ru1": {"isomer_shift_mm_per_s": -0.49, "quadrupole_coupling_mm_per_s": 0.5, "Vzz_1e21_V_per_m2": 6.4, "asymmetry": 0.94, "Vzz_axis": "along b (towards a neighbouring Ge)"}, "Ru2": {"isomer_shift_mm_per_s": -0.41, "quadrupole_coupling_mm_per_s": -0.38, "Vzz_1e21_V_per_m2": -4.9, "asymmetry": 0.55, "Vzz_axis": "along a"}}, "mean_isomer_shift_mm_per_s": -0.43}, "ground_state": {"method": "r²SCAN", "program": "our DFT code", "energy_above_hull_meV_per_atom": 0, "magnetic_order_without_4f_moments": "none"}, "notes_on_the_results": {"notes": ["By Löwdin's projections, Ru1's d orbitals hold 7.49 electrons, and dxy + dx²−y² − (dxz + dyz)/2 − dz² is +0.12, with z along the axis of Vzz; Ru2's d orbitals hold 7.55 electrons, and dxy + dx²−y² − (dxz + dyz)/2 − dz² is −0.18, with z along the axis of Vzz. These counts move charge from anions to cations, so they compare only between sites with like neighbours, and to about 0.03 electron. A positive imbalance makes Vzz more positive, but uneven p orbitals, which aren't counted, often outweigh it.", "The remaining notes are on the crystal's structure and ground state.", "Learned potentials relaxed some other structures of this formula and put them higher, and DFT didn't calculate them, so one may still be lower."]}, "run_times": {"this_property": ["Our DFT code, r²SCAN single point with electric field gradients, 2 runs (20 atoms): 24 s (288 k-points) and 41 s (576 k-points) on 16 vCPUs (AMD EPYC).", "Our DFT code, r²SCAN single point (20 atoms, 288 k-points): 28 s on 16 vCPUs (AMD EPYC).", "Together these used 25 vCPU-minutes."]}}